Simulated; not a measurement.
{"formula": "Ca2BiNbO6", "space_group": "Cmc2_1", "property": "Raman spectrum", "method": {"name": "harmonic modes at Γ, from force constants, Born charges and Raman tensors by perturbation theory in r²SCAN, with Placzek's formula for a powder's areas at 532 nm and 300 K, off resonance", "program": "The DFT code, with our own scripts for the modes, their symmetries and their areas", "known_error": "In our tests on 40 insulators, half of 110 measured Raman lines were met within 1.4%, and nine in ten within 7%; the line of largest area was the one that is measured strongest in 8 of 10 crystals (whose spectra we took from memory), and no efficiency was set against a measured one."}, "notes": ["Strongest means of largest area. Widths aren't calculated, and a narrow line may stand taller.", "Only a few kinds of bond are examined in naming a mode's motion, so it may also stretch others.", "Polar modes are given at their transverse frequencies, with only the Raman area that is scattered within about 15 cm⁻¹ of those. Their longitudinal and oblique waves scatter at other frequencies, and are left out of the lines, the total and the shares.", "The vibrations are calculated without spin–orbit coupling, which can shift them with such heavy atoms.", "Stability away from Γ wasn't calculated.", "The remaining notes are on the crystal's structure and ground state.", "With spin–orbit coupling a gap in r²SCAN is usually too narrow, so it needn't be nearer the real one than the gap without."], "caution": "Some of these results are doubtful; see the notes after them.", "values": {"lines_allowed_by_symmetry": 57, "strongest_line_cm-1": 834, "strongest_line_percent_of_area": 20, "strongest_line_efficiency_1e-9_per_cm_per_sr": 150, "total_efficiency_1e-9_per_cm_per_sr": 740, "lines": [{"frequency_cm-1": 69, "symmetry": "A2", "area_percent_of_strongest": 2, "kinetic_energy_and_motion": "Bi 65%, Ca 20%"}, {"frequency_cm-1": 77, "symmetry": "A1", "area_percent_of_strongest": 5, "kinetic_energy_and_motion": "Bi 45%, O 24%, Nb 23%"}, {"frequency_cm-1": 86, "symmetry": "B1", "area_percent_of_strongest": "<1", "kinetic_energy_and_motion": "Bi 32%, O 29%, Nb 23%"}, {"frequency_cm-1": 97, "symmetry": "B2", "area_percent_of_strongest": "<1", "kinetic_energy_and_motion": "Bi 48%, Nb 26%, O 16%"}, {"frequency_cm-1": 106, "symmetry": "A1", "area_percent_of_strongest": "<1", "kinetic_energy_and_motion": "Nb 55%, O 23%, Ca 19%; shifts NbO₄ groups"}, {"frequency_cm-1": 108, "symmetry": "A2", "area_percent_of_strongest": 2, "kinetic_energy_and_motion": "Nb 37%, Bi 29%, Ca 20%"}, {"frequency_cm-1": 111, "symmetry": "B2", "area_percent_of_strongest": 1, "kinetic_energy_and_motion": "Nb 45%, Ca 24%, O 23%; shifts NbO₄ groups"}, {"frequency_cm-1": 125, "symmetry": "A2", "area_percent_of_strongest": 4, "kinetic_energy_and_motion": "O 84%, Ca 15%; turns NbO₄ groups"}, {"frequency_cm-1": 129, "symmetry": "B1", "area_percent_of_strongest": 5, "kinetic_energy_and_motion": "Ca 62%, O 28%"}, {"frequency_cm-1": 134, "symmetry": "A1", "area_percent_of_strongest": 90, "kinetic_energy_and_motion": "Bi 78%"}, {"frequency_cm-1": 138, "symmetry": "A2", "area_percent_of_strongest": 18, "kinetic_energy_and_motion": "Ca 42%, O 34%, Nb 20%"}, {"frequency_cm-1": 146, "symmetry": "A1", "area_percent_of_strongest": 17, "kinetic_energy_and_motion": "O 72%; turns NbO₄ groups"}, {"frequency_cm-1": 147, "symmetry": "B2", "area_percent_of_strongest": 18, "kinetic_energy_and_motion": "Bi 83%"}, {"frequency_cm-1": 154, "symmetry": "B1", "area_percent_of_strongest": "<1", "kinetic_energy_and_motion": "O 78%, Ca 16%; turns NbO₄ groups"}, {"frequency_cm-1": 173, "symmetry": "A2", "area_percent_of_strongest": "<1", "kinetic_energy_and_motion": "O 62%, Ca 34%"}, {"frequency_cm-1": 173, "symmetry": "B2", "area_percent_of_strongest": 11, "kinetic_energy_and_motion": "Ca 64%, Nb 20%, O 15%"}, {"frequency_cm-1": 174, "symmetry": "B1", "area_percent_of_strongest": 5, "kinetic_energy_and_motion": "Ca 63%, O 27%"}, {"frequency_cm-1": 174, "symmetry": "A1", "area_percent_of_strongest": 17, "kinetic_energy_and_motion": "Ca 49%, O 32%"}, {"frequency_cm-1": 199, "symmetry": "A2", "area_percent_of_strongest": 4, "kinetic_energy_and_motion": "Ca 62%, O 33%"}, {"frequency_cm-1": 225, "symmetry": "A1", "area_percent_of_strongest": 2, "kinetic_energy_and_motion": "Ca 54%, O 35%"}, {"frequency_cm-1": 231, "symmetry": "B2", "area_percent_of_strongest": "<1", "kinetic_energy_and_motion": "Ca 47%, O 44%"}, {"frequency_cm-1": 241, "symmetry": "B1", "area_percent_of_strongest": 4, "kinetic_energy_and_motion": "O 60%, Ca 38%"}, {"frequency_cm-1": 241, "symmetry": "A2", "area_percent_of_strongest": "<1", "kinetic_energy_and_motion": "Ca 70%, O 30%"}, {"frequency_cm-1": 245, "symmetry": "A1", "area_percent_of_strongest": 8, "kinetic_energy_and_motion": "O 87%; stretches Bi–O"}, {"frequency_cm-1": 247, "symmetry": "B2", "area_percent_of_strongest": 2, "kinetic_energy_and_motion": "Ca 45%, O 38%"}, {"frequency_cm-1": 251, "symmetry": "B1", "area_percent_of_strongest": 4, "kinetic_energy_and_motion": "O 48%, Ca 37%"}, {"frequency_cm-1": 254, "symmetry": "B2", "area_percent_of_strongest": 12, "kinetic_energy_and_motion": "O 52%, Ca 44%"}, {"frequency_cm-1": 263, "symmetry": "A1", "area_percent_of_strongest": 15, "kinetic_energy_and_motion": "O 68%, Ca 27%"}, {"frequency_cm-1": 271, "symmetry": "B1", "area_percent_of_strongest": 3, "kinetic_energy_and_motion": "O 69%, Ca 25%"}, {"frequency_cm-1": 282, "symmetry": "B2", "area_percent_of_strongest": 28, "kinetic_energy_and_motion": "O 95%; bends NbO₄ groups"}, {"frequency_cm-1": 285, "symmetry": "A1", "area_percent_of_strongest": 11, "kinetic_energy_and_motion": "O 69%, Ca 24%; bends NbO₄ groups"}, {"frequency_cm-1": 296, "symmetry": "A1", "area_percent_of_strongest": 5, "kinetic_energy_and_motion": "O 67%, Ca 28%"}, {"frequency_cm-1": 297, "symmetry": "A2", "area_percent_of_strongest": "<1", "kinetic_energy_and_motion": "O 85%; stretches Bi–O"}, {"frequency_cm-1": 318, "symmetry": "B2", "area_percent_of_strongest": 5, "kinetic_energy_and_motion": "O 64%, Ca 27%; bends NbO₄ groups"}, {"frequency_cm-1": 320, "symmetry": "A2", "area_percent_of_strongest": 4, "kinetic_energy_and_motion": "O 87%"}, {"frequency_cm-1": 321, "symmetry": "A1", "area_percent_of_strongest": 3, "kinetic_energy_and_motion": "O 66%, Ca 29%"}, {"frequency_cm-1": 341, "symmetry": "B1", "area_percent_of_strongest": 1, "kinetic_energy_and_motion": "O 78%, Ca 16%"}, {"frequency_cm-1": 348, "symmetry": "A2", "area_percent_of_strongest": 3, "kinetic_energy_and_motion": "O 90%; bends NbO₄ groups"}, {"frequency_cm-1": 351, "symmetry": "A1", "area_percent_of_strongest": 4, "kinetic_energy_and_motion": "O 74%, Nb 17%; bends NbO₄ groups"}, {"frequency_cm-1": 357, "symmetry": "B1", "area_percent_of_strongest": 23, "kinetic_energy_and_motion": "O 93%; bends NbO₄ groups"}, {"frequency_cm-1": 363, "symmetry": "A2", "area_percent_of_strongest": 5, "kinetic_energy_and_motion": "O 93%"}, {"frequency_cm-1": 385, "symmetry": "B1", "area_percent_of_strongest": 1, "kinetic_energy_and_motion": "O 99%; stretches Bi–O"}, {"frequency_cm-1": 388, "symmetry": "B2", "area_percent_of_strongest": "<1", "kinetic_energy_and_motion": "O 81%; bends NbO₄ groups"}, {"frequency_cm-1": 425, "symmetry": "B2", "area_percent_of_strongest": "<1", "kinetic_energy_and_motion": "O 95%"}, {"frequency_cm-1": 451, "symmetry": "B2", "area_percent_of_strongest": "<1", "kinetic_energy_and_motion": "O 95%"}, {"frequency_cm-1": 455, "symmetry": "B1", "area_percent_of_strongest": "<1", "kinetic_energy_and_motion": "O 90%"}, {"frequency_cm-1": 465, "symmetry": "A2", "area_percent_of_strongest": "<1", "kinetic_energy_and_motion": "O 98%; stretches Bi–O"}, {"frequency_cm-1": 508, "symmetry": "A1", "area_percent_of_strongest": 54, "kinetic_energy_and_motion": "O 97%; stretches Bi–O"}, {"frequency_cm-1": 545, "symmetry": "B2", "area_percent_of_strongest": "<1", "kinetic_energy_and_motion": "O 97%; stretches Bi–O"}, {"frequency_cm-1": 698, "symmetry": "A1", "area_percent_of_strongest": "<1", "kinetic_energy_and_motion": "O 78%, Nb 22%; stretches Nb–O antisymmetrically"}, {"frequency_cm-1": 717, "symmetry": "B2", "area_percent_of_strongest": "<1", "kinetic_energy_and_motion": "O 82%, Nb 18%; stretches Nb–O antisymmetrically"}, {"frequency_cm-1": 728, "symmetry": "B2", "area_percent_of_strongest": 3, "kinetic_energy_and_motion": "O 80%, Nb 20%; stretches Nb–O antisymmetrically"}, {"frequency_cm-1": 728, "symmetry": "B1", "area_percent_of_strongest": "<1", "kinetic_energy_and_motion": "O 81%, Nb 19%; stretches Nb–O antisymmetrically"}, {"frequency_cm-1": 756, "symmetry": "A1", "area_percent_of_strongest": 4, "kinetic_energy_and_motion": "O 80%, Nb 19%; stretches Nb–O antisymmetrically"}, {"frequency_cm-1": 775, "symmetry": "A2", "area_percent_of_strongest": "<1", "kinetic_energy_and_motion": "O 80%, Nb 20%; stretches Nb–O antisymmetrically"}, {"frequency_cm-1": 834, "symmetry": "A1", "area_percent_of_strongest": 100, "kinetic_energy_and_motion": "O 99%; stretches Nb–O symmetrically"}, {"frequency_cm-1": 842, "symmetry": "B2", "area_percent_of_strongest": "<1", "kinetic_energy_and_motion": "O 98%; stretches Nb–O symmetrically"}], "optical_modes_by_where_symmetry_allows_them": {"Raman": "13A2", "Raman and infrared": "16A1 + 12B1 + 16B2"}, "mean_electronic_permittivity": 3.8}, "structure": {"cell": {"a": 8.998, "b": 12.129, "c": 5.645}, "sites": [["Ca", "8b", 0.197, 0.1044, 0], ["Bi", "4a", 0, 0.4127, 0.0168], ["Nb", "4a", 0, 0.186, 0.4606], ["O", "4a", 0, 0.0499, 0.3107], ["O", "4a", 0, 0.1849, 0.7907], ["O", "8b", 0.1518, 0.4943, 0.7553], ["O", "8b", 0.1643, 0.2528, 0.3299]], "relaxed_in": "r²SCAN", "starting_structure": "a calculated one from the Open Quantum Materials Database"}, "ground_state": {"method": "r²SCAN", "program": "dft", "energy_above_hull_meV_per_atom": 40, "magnetic_order": "none"}, "notes_on_the_results": {"notes": ["The line at 134 cm⁻¹ is 90% as strong as the strongest, so a small error could make them change places.", "In the vibration at 834 cm⁻¹, with the largest move of an atom taken as 0.1 Å, the first-order changes of length include +0.07 to +0.10 Å for Nb–O (1.84 to 1.86 Å long, and changing most at 1.84) and −0.07 to 0.00 Å for Ca–O (2.32 to 2.61 Å long, and changing most at 2.34).", "For the three strongest lines, the sites with at least 15% of the kinetic energy are: O4 (61%), O1 (21%) and O2 (17%) in the A1 line at 834 cm⁻¹; Bi (78%) in the A1 line at 134 cm⁻¹; O3 (94%) in the A1 line at 508 cm⁻¹. An element's sites are numbered in the structure's order.", "The remaining notes are on the crystal's structure and ground state.", "Without spin–orbit coupling, a wide gap in r²SCAN of an oxide of Bi is typically within about 10% of the measured edge of absorption."]}, "run_times": {"this_property": ["r²SCAN DFPT Γ-point phonons, permittivity and Born charges with their ground state (20 atoms, 36 k-points, further k-points of its own for the field's response): 47 s on 16 vCPUs (AMD EPYC).", "r²SCAN DFPT Raman tensors and χ⁽²⁾ with their ground state (20 atoms, 12 k-points, 36-point k-mesh for the density and further k-points of its own for the field's response): 3.3 min on 16 vCPUs (Intel Xeon).", "Together these used 65 vCPU-minutes."]}}